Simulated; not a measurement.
{"formula": "Sc2I2Br", "space_group": "C2/m", "property": "relaxed structure and formation energy", "method": {"name": "r²SCAN+rVV10", "program": "our DFT code", "known_error": "On crystals of molecules or chains in our tests, it missed measured formation enthalpies by 0.07 eV per atom and volumes by 3% on average. Its competing phases and elements may have used any of our builds. Put on one zero, their energies agreed within 0.13 meV per atom in nine of ten, but about one magnetic run in fifty ended in another state."}, "notes": ["The values with spin–orbit coupling rest on a further run, with no atom moved. All the others leave it out. In our tests on six compounds, our DFT code and VASP differed by 0.01 eV per atom on average in the coupling's effect on the formation energy.", "The hull is built from a list of measured and predicted phases of these elements, in the same method. Most of those were relaxed by a learned potential and then loosely by DFT, which in a few left the potential's cell as it was.", "In our tests the cohesive energies of 22 transition metals missed by 0.4 eV per atom on average, and a compound carries its elements' errors in proportion.", "A label such as Sc1 counts that element's sites, in the structure's order.", "Our list of phases has no other structure of this formula, so none was compared."], "caution": "Some of these results are doubtful; see the notes after them.", "values": {"formation_energy_eV_per_atom": -1.326, "energy_above_hull_meV_per_atom": 1, "cohesive_energy_eV_per_atom": 3.89, "band_gap_eV": 0.6, "gap_is_direct": false, "least_direct_gap_eV": 0.92, "density_g_per_cm3": 4.36, "volume_Å3_per_atom": 32.26, "magnetic_order": "none", "formation_energy_with_spin_orbit_eV_per_atom": -1.314, "band_gap_with_spin_orbit_eV": 0.59, "least_direct_gap_with_spin_orbit_eV": 0.92, "dimensions_of_bonding": 1, "is_polar": false, "nearest_neighbours_Å": {"Sc–Br": 2.63, "Sc–I": 2.86}, "neighbours": {"Sc1": "1 Br at 2.63 Å, 3 I at 2.86 Å and 4 Sc (2 at 3.35 and 2 at 3.38 Å)", "Sc2": "2 Br at 2.80 Å, 2 I at 3.00 Å and 5 Sc (1 at 3.01, 2 at 3.35 and 2 at 3.38 Å)", "I1": "3 Sc (1 at 2.86 and 2 at 3.00 Å)", "I2": "2 Sc at 2.86 Å (83° apart)", "Br": "3 Sc (1 at 2.63 and 2 at 2.80 Å)"}, "lowest_mixture_of_other_formulas": [{"formula": "Sc12I25", "space_group": "P-1", "share_of_atoms": 0.592, "formation_energy_eV_per_atom": -1.326, "structure_is_from": "the Materials Project"}, {"formula": "Sc2Br3", "space_group": "C2/m", "share_of_atoms": 0.333, "formation_energy_eV_per_atom": -1.622, "structure_is_from": "Alexandria"}, {"formula": "Sc", "share_of_atoms": 0.075}], "energy_above_that_mixture_meV_per_atom": 1}, "structure": {"cell": {"a": 17.588, "b": 3.798, "c": 10.221, "beta": 109.08}, "sites": [["Sc", "4i", 0.0677, 0, 0.2382], ["Sc", "4i", 0.4212, 0, 0.0287], ["I", "4i", 0.2038, 0, 0.1435], ["I", "4i", 0.3724, 0, 0.543], ["Br", "4i", 0.0839, 0, 0.7733]], "relaxed_in": "r²SCAN+rVV10", "before_relaxation": {"source": "a calculated one from the Open Quantum Materials Database", "space_group": "C2/m", "cell": {"a": 17.855, "b": 3.784, "c": 10.21, "beta": 109.83}, "sites": [["Sc", "4i", 0.0708, 0, 0.2384], ["Sc", "4i", 0.4235, 0, 0.0316], ["I", "4i", 0.2022, 0, 0.1382], ["I", "4i", 0.3661, 0, 0.5417], ["Br", "4i", 0.0781, 0, 0.7669]]}}, "notes_on_the_results": {"notes": ["DFT reaches this structure both by itself and after a learned potential has taken the relaxation's first steps. No distortion of lower symmetry was looked for, except any that an order of spins or orbitals brings, so the crystal may be unstable against one.", "With a gap as narrow as this crystal's, r²SCAN+rVV10 can put the wrong valley lowest, as it does in Ge.", "Through its 3 I and 1 Br, Sc1 shares corners with 6 Sc (Sc–Br/I–Sc 70 to 83°). Through its 2 I and 2 Br, Sc2 shares edges with 2 Sc, and corners with 4 Sc (Sc–Br/I–Sc 70 to 76°).", "The strongest bonds, judged by their lengths, form chains, and the shortest contact between those is I–Br at 4.02 Å.", "The formation energy is relative to hcp Sc (ferromagnetic in r²SCAN+rVV10, unlike the real metal; the moments lower that metal by about 40 meV per Sc atom), solid I₂ and solid Br₂.", "No moments survive from a start with parallel spins.", "The band gap is indirect, from Γ to a point near k = (0, 0.44, 0.5). The least direct gap lies at Γ. Here k is in the reciprocal axes of the conventional cell.", "At its size, the gap in r²SCAN+rVV10 is typically 20 to 40% too narrow, by our tests, and can be under half the real one."]}, "run_times": {"relaxation_and_ground_state": ["The learned potential PET-MAD, first guess at the structure, which DFT may not use (10 atoms): 15 s on 4 vCPUs (AMD EPYC).", "Our DFT code, r²SCAN+rVV10 single point, 3 runs (10 atoms): from 14 s (60 k-points) to 33 s (36 k-points, spin-polarised) on 4 vCPUs (Intel Xeon), summing to 77 s.", "Our DFT code, r²SCAN+rVV10 single point, 2 runs (10 atoms, 160 k-points): 5 s each on 16 vCPUs (AMD EPYC).", "Our DFT code, r²SCAN+rVV10 relaxation, 4 runs (10 atoms): from 4 s (36 k-points, 5 steps) to 12 s (60 k-points, 8 steps) on 16 vCPUs (AMD EPYC), summing to 26 s.", "Our DFT code, r²SCAN+rVV10 single point with band energies (10 atoms, 81 k-points, bands at 140 k-points): 22 s on 16 vCPUs (Intel Xeon).", "Our DFT code, r²SCAN+rVV10 single point with band energies (10 atoms, 81 k-points, bands at 13 k-points): 23 s on 4 vCPUs (Intel Xeon).", "Our DFT code, r²SCAN+rVV10+SOC single point with band energies (10 atoms, 60 k-points, bands at 12 k-points): 9 s on 16 vCPUs (AMD EPYC).", "Together these used 26 vCPU-minutes."]}}